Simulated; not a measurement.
{"material": "amorphous Si₀.₅Ti₀.₅O₁.₇₁N₀.₁₉ on 4H-SiC", "family": "amorphous insulators on GaN and silicon carbide", "design": {"channel": "4H-SiC", "host": "Ti", "guest": "Si", "share": 0.5, "nitrogen": 0.1}, "what": "one periodic stack of amorphous Si₀.₅Ti₀.₅O₁.₇₁N₀.₁₉ and 4H-SiC(0001), with two interfaces", "formula": "Ti18C120H24N8O72Si138", "method": "Quenched from the melt with the learned potential PET-MAD, and partly relaxed in r²SCAN with the channel's inner planes held. The barriers use this stack's line-up, HSE06 edges for the channel, and dielectric-dependent PBE0 edges for the vibrating glass. The channel is two mirrored halves, whose backs are capped with hydrogen and face each other across a gap.", "check_against_measurements": {"summary": "Barriers for holes were compared with 18 photoemission values from three groups, mostly of simple oxides on GaN. A change of insulator within one group's values was 0.63 eV off, against 1.03 eV for predicting no change, but among the metal oxides alone it was hardly better than predicting no change. Barriers for electrons failed the same check (1.6 eV off, no better than no change), and oxynitrides, the interface's own dipole and the other properties are unchecked.", "properties": {"barrier for holes": {"bar": "missed, with an error in a change of 0.63 eV, where 0.5 was allowed and predicting no change gives 1.03", "least_change_taken_as_resolved": "0.65 eV"}}, "failed": {"barrier for electrons": "an error in a change of 1.63 eV, against a bar of 0.50 and 1.60 for predicting no change"}}, "known_limit": "Against 12 measured cases on GaN and SiC, ten of this method's conduction edges were within about 0.8 eV, as often high as low. MgO's was about 3 eV too low, and that of an oxide of Al and Ti 1.5 eV too high. So a change in the barrier for electrons between insulators was no better than predicting none.", "caveats": ["By our own rule, a cell is partly crystallised if its cations' strongest Bragg peak is over half a perfect crystal's. Glassy ones have 0.15 to 0.4 of it, and some lie between.", "The hybrid's gaps of these glasses can miss those of real films by about 2 eV either way. Silica's is 9.9 eV against a measured 8.9 (Afanas'ev and Stesmans, 2000), and MgO's barriers on GaN are 2.3 eV for holes and 0.1 for electrons, against a measured 1.2 and 2.8 (Supardan and colleagues, 2019)."], "against_photoemission": "This very pair wasn't compared. In the check's SiO₂ on 4H-SiC, the insulator's conduction edge over the channel's valence edge is 0.13 eV above one group's measured value, and the barrier for holes is 0.88 eV above one group's measured value. Nitrogen moves the valence edge, and this design may miss by another amount.", "quench_ps": 14.1, "partly_crystallised": false, "strongest_bragg_peak_of_the_cations": 0.212, "barriers_ev": {"electrons": 0.839, "holes": 1.608}, "r2scan_gap_at_one_k_point_ev": 1.999, "largest_force_left_ev_angstrom": 0.297, "structure_from_learned_potential": {"lattice_angstrom": [[9.228, 5.328, 0.0], [-9.228, 5.328, 0.0], [0.0, 0.0, 45.493]], "sites_fractional": [["Si", 0.003, 0.4996, 0.6006], ["Si", 0.1641, 0.8288, 0.6031], ["Si", 0.0007, 0.0057, 0.6016], ["Si", 0.1678, 0.3328, 0.6029], ["Si", 0.3277, 0.667, 0.6033], ["Si", 0.3315, 0.165, 0.6025], ["Si", 0.5041, 0.5041, 0.6027], ["Si", 0.6713, 0.8365, 0.6027], ["Si", 0.5022, 0.0137, 0.6026], ["Si", 0.6698, 0.343, 0.6031], ["Si", 0.8387, 0.6738, 0.6028], ["Si", 0.8318, 0.1718, 0.6031], ["C", 0.1658, 0.6673, 0.5872], ["C", 0.3297, 0.9981, 0.5888], ["C", 0.1685, 0.169, 0.5881], ["C", 0.3349, 0.5024, 0.5901], ["C", 0.5004, 0.8381, 0.5915], ["C", 0.4996, 0.3342, 0.5893], ["C", 0.6696, 0.6694, 0.5886], ["C", 0.8338, 0.0048, 0.5883], ["C", 0.6691, 0.1756, 0.5883], ["C", 0.8367, 0.505, 0.5888], ["C", 0.003, 0.8389, 0.589], ["C", 0.0017, 0.3329, 0.5885], ["Si", 0.1666, 0.6669, 0.5465], ["Si", 0.3322, 0.9992, 0.5472], ["Si", 0.1669, 0.167, 0.5468], ["Si", 0.3334, 0.5003, 0.5476], ["Si", 0.4999, 0.8344, 0.5481], ["Si", 0.4999, 0.3331, 0.5473], ["Si", 0.6673, 0.6672, 0.5471], ["Si", 0.8333, 0.0009, 0.5471], ["Si", 0.6673, 0.1686, 0.5471], ["Si", 0.8336, 0.5007, 0.5471], ["Si", 0.0006, 0.8343, 0.5472], ["Si", 0.0002, 0.3327, 0.547], ["C", 0.1667, 0.5, 0.5333], ["C", 0.3333, 0.8333, 0.5333], ["C", 0.1667, 1.0, 0.5333], ["C", 0.3333, 0.3333, 0.5333], ["C", 0.5, 0.6667, 0.5333], ["C", 0.5, 0.1667, 0.5333], ["C", 0.6667, 0.5, 0.5333], ["C", 0.8333, 0.8333, 0.5333], ["C", 0.6667, 1.0, 0.5333], ["C", 0.8333, 0.3333, 0.5333], ["C", 0.0, 0.6667, 0.5333], ["C", 0.0, 0.1667, 0.5333], ["Si", 0.1667, 0.5, 0.4917], ["Si", 0.3333, 0.8333, 0.4917], ["Si", 0.1667, 1.0, 0.4917], ["Si", 0.3333, 0.3333, 0.4917], ["Si", 0.5, 0.6667, 0.4917], ["Si", 0.5, 0.1667, 0.4917], ["Si", 0.6667, 0.5, 0.4917], ["Si", 0.8333, 0.8333, 0.4917], ["Si", 0.6667, 1.0, 0.4917], ["Si", 0.8333, 0.3333, 0.4917], ["Si", 0.0, 0.6667, 0.4917], ["Si", 0.0, 0.1667, 0.4917], ["C", 0.1667, 0.6667, 0.4778], ["C", 0.3333, 0.0, 0.4778], ["C", 0.1667, 0.1667, 0.4778], ["C", 0.3333, 0.5, 0.4778], ["C", 0.5, 0.8333, 0.4778], ["C", 0.5, 0.3333, 0.4778], ["C", 0.6667, 0.6667, 0.4778], ["C", 0.8333, 0.0, 0.4778], ["C", 0.6667, 0.1667, 0.4778], ["C", 0.8333, 0.5, 0.4778], ["C", 0.0, 0.8333, 0.4778], ["C", 0.0, 0.3333, 0.4778], ["Si", 0.1667, 0.6667, 0.4363], ["Si", 0.3333, 0.0, 0.4363], ["Si", 0.1667, 0.1667, 0.4363], ["Si", 0.3333, 0.5, 0.4363], ["Si", 0.5, 0.8333, 0.4363], ["Si", 0.5, 0.3333, 0.4363], ["Si", 0.6667, 0.6667, 0.4363], ["Si", 0.8333, 0.0, 0.4363], ["Si", 0.6667, 0.1667, 0.4363], ["Si", 0.8333, 0.5, 0.4363], ["Si", 0.0, 0.8333, 0.4363], ["Si", 0.0, 0.3333, 0.4363], ["C", 1.0, 0.5, 0.4226], ["C", 0.1667, 0.8333, 0.4226], ["C", 0.0, 0.0, 0.4226], ["C", 0.1667, 0.3333, 0.4226], ["C", 0.3333, 0.6667, 0.4226], ["C", 0.3333, 0.1667, 0.4226], ["C", 0.5, 0.5, 0.4226], ["C", 0.6667, 0.8333, 0.4226], ["C", 0.5, 1.0, 0.4226], ["C", 0.6667, 0.3333, 0.4226], ["C", 0.8333, 0.6667, 0.4226], ["C", 0.8333, 0.1667, 0.4226], ["Si", 1.0, 0.5, 0.381], ["Si", 0.1667, 0.8333, 0.381], ["Si", 0.0, 0.0, 0.381], ["Si", 0.1667, 0.3333, 0.381], ["Si", 0.3333, 0.6667, 0.381], ["Si", 0.3333, 0.1667, 0.381], ["Si", 0.5, 0.5, 0.381], ["Si", 0.6667, 0.8333, 0.381], ["Si", 0.5, 1.0, 0.381], ["Si", 0.6667, 0.3333, 0.381], ["Si", 0.8333, 0.6667, 0.381], ["Si", 0.8333, 0.1667, 0.381], ["C", 0.1667, 0.6667, 0.3671], ["C", 0.3333, 0.0, 0.3671], ["C", 0.1667, 0.1667, 0.3671], ["C", 0.3333, 0.5, 0.3671], ["C", 0.5, 0.8333, 0.3671], ["C", 0.5, 0.3333, 0.3671], ["C", 0.6667, 0.6667, 0.3671], ["C", 0.8333, 0.0, 0.3671], ["C", 0.6667, 0.1667, 0.3671], ["C", 0.8333, 0.5, 0.3671], ["C", 0.0, 0.8333, 0.3671], ["C", 0.0, 0.3333, 0.3671], ["H", 0.1667, 0.6667, 0.3436], ["H", 0.3333, 0.0, 0.3436], ["H", 0.1667, 0.1667, 0.3436], ["H", 0.3333, 0.5, 0.3436], ["H", 0.5, 0.8333, 0.3436], ["H", 0.5, 0.3333, 0.3436], ["H", 0.6667, 0.6667, 0.3436], ["H", 0.8333, 0.0, 0.3436], ["H", 0.6667, 0.1667, 0.3436], ["H", 0.8333, 0.5, 0.3436], ["H", 0.0, 0.8333, 0.3436], ["H", 0.0, 0.3333, 0.3436], ["Si", 0.0028, 0.5064, 0.9992], ["Si", 0.1658, 0.834, 0.9995], ["Si", 0.0008, 0.9969, 0.9992], ["Si", 0.1602, 0.3315, 0.0005], ["Si", 0.3342, 0.6716, 0.9993], ["Si", 0.3293, 0.1678, 0.0018], ["Si", 0.4956, 0.4949, 0.0004], ["Si", 0.663, 0.8254, 0.9993], ["Si", 0.5048, 0.0046, 0.9999], ["Si", 0.6679, 0.3371, 0.0021], ["Si", 0.8319, 0.6673, 0.0012], ["Si", 0.8321, 0.1653, 0.9998], ["C", 0.1689, 0.67, 0.0139], ["C", 0.3343, 0.0012, 0.0127], ["C", 0.1625, 0.1661, 0.0145], ["C", 0.3309, 0.5006, 0.0127], ["C", 0.5017, 0.8356, 0.0134], ["C", 0.4981, 0.3324, 0.0149], ["C", 0.662, 0.6616, 0.0143], ["C", 0.8316, 0.9965, 0.0123], ["C", 0.6684, 0.1689, 0.0143], ["C", 0.8354, 0.5026, 0.0142], ["C", 0.0004, 0.8329, 0.0142], ["C", 0.9961, 0.3343, 0.0133], ["Si", 0.1671, 0.6673, 0.0552], ["Si", 0.3335, 0.9998, 0.055], ["Si", 0.1654, 0.1663, 0.0556], ["Si", 0.3329, 0.5004, 0.055], ["Si", 0.5003, 0.8337, 0.0551], ["Si", 0.4997, 0.3335, 0.056], ["Si", 0.6656, 0.6657, 0.0556], ["Si", 0.833, 0.9992, 0.0547], ["Si", 0.6671, 0.1669, 0.0556], ["Si", 0.8343, 0.5007, 0.0555], ["Si", 0.0003, 0.8333, 0.0554], ["Si", 0.999, 0.3335, 0.0551], ["C", 0.1667, 0.5, 0.0691], ["C", 0.3333, 0.8333, 0.0691], ["C", 0.1667, 1.0, 0.0691], ["C", 0.3333, 0.3333, 0.0691], ["C", 0.5, 0.6667, 0.0691], ["C", 0.5, 0.1667, 0.0691], ["C", 0.6667, 0.5, 0.0691], ["C", 0.8333, 0.8333, 0.0691], ["C", 0.6667, 1.0, 0.0691], ["C", 0.8333, 0.3333, 0.0691], ["C", 0.0, 0.6667, 0.0691], ["C", 0.0, 0.1667, 0.0691], ["Si", 0.1667, 0.5, 0.1107], ["Si", 0.3333, 0.8333, 0.1107], ["Si", 0.1667, 1.0, 0.1107], ["Si", 0.3333, 0.3333, 0.1107], ["Si", 0.5, 0.6667, 0.1107], ["Si", 0.5, 0.1667, 0.1107], ["Si", 0.6667, 0.5, 0.1107], ["Si", 0.8333, 0.8333, 0.1107], ["Si", 0.6667, 1.0, 0.1107], ["Si", 0.8333, 0.3333, 0.1107], ["Si", 0.0, 0.6667, 0.1107], ["Si", 0.0, 0.1667, 0.1107], ["C", 0.1667, 0.6667, 0.1246], ["C", 0.3333, 0.0, 0.1246], ["C", 0.1667, 0.1667, 0.1246], ["C", 0.3333, 0.5, 0.1246], ["C", 0.5, 0.8333, 0.1246], ["C", 0.5, 0.3333, 0.1246], ["C", 0.6667, 0.6667, 0.1246], ["C", 0.8333, 0.0, 0.1246], ["C", 0.6667, 0.1667, 0.1246], ["C", 0.8333, 0.5, 0.1246], ["C", 0.0, 0.8333, 0.1246], ["C", 0.0, 0.3333, 0.1246], ["Si", 0.1667, 0.6667, 0.1661], ["Si", 0.3333, 0.0, 0.1661], ["Si", 0.1667, 0.1667, 0.1661], ["Si", 0.3333, 0.5, 0.1661], ["Si", 0.5, 0.8333, 0.1661], ["Si", 0.5, 0.3333, 0.1661], ["Si", 0.6667, 0.6667, 0.1661], ["Si", 0.8333, 0.0, 0.1661], ["Si", 0.6667, 0.1667, 0.1661], ["Si", 0.8333, 0.5, 0.1661], ["Si", 0.0, 0.8333, 0.1661], ["Si", 0.0, 0.3333, 0.1661], ["C", 1.0, 0.5, 0.1798], ["C", 0.1667, 0.8333, 0.1798], ["C", 0.0, 0.0, 0.1798], ["C", 0.1667, 0.3333, 0.1798], ["C", 0.3333, 0.6667, 0.1798], ["C", 0.3333, 0.1667, 0.1798], ["C", 0.5, 0.5, 0.1798], ["C", 0.6667, 0.8333, 0.1798], ["C", 0.5, 1.0, 0.1798], ["C", 0.6667, 0.3333, 0.1798], ["C", 0.8333, 0.6667, 0.1798], ["C", 0.8333, 0.1667, 0.1798], ["Si", 1.0, 0.5, 0.2214], ["Si", 0.1667, 0.8333, 0.2214], ["Si", 0.0, 0.0, 0.2214], ["Si", 0.1667, 0.3333, 0.2214], ["Si", 0.3333, 0.6667, 0.2214], ["Si", 0.3333, 0.1667, 0.2214], ["Si", 0.5, 0.5, 0.2214], ["Si", 0.6667, 0.8333, 0.2214], ["Si", 0.5, 1.0, 0.2214], ["Si", 0.6667, 0.3333, 0.2214], ["Si", 0.8333, 0.6667, 0.2214], ["Si", 0.8333, 0.1667, 0.2214], ["C", 0.1667, 0.6667, 0.2352], ["C", 0.3333, 0.0, 0.2352], ["C", 0.1667, 0.1667, 0.2352], ["C", 0.3333, 0.5, 0.2352], ["C", 0.5, 0.8333, 0.2352], ["C", 0.5, 0.3333, 0.2352], ["C", 0.6667, 0.6667, 0.2352], ["C", 0.8333, 0.0, 0.2352], ["C", 0.6667, 0.1667, 0.2352], ["C", 0.8333, 0.5, 0.2352], ["C", 0.0, 0.8333, 0.2352], ["C", 0.0, 0.3333, 0.2352], ["H", 0.1667, 0.6667, 0.2588], ["H", 0.3333, 0.0, 0.2588], ["H", 0.1667, 0.1667, 0.2588], ["H", 0.3333, 0.5, 0.2588], ["H", 0.5, 0.8333, 0.2588], ["H", 0.5, 0.3333, 0.2588], ["H", 0.6667, 0.6667, 0.2588], ["H", 0.8333, 0.0, 0.2588], ["H", 0.6667, 0.1667, 0.2588], ["H", 0.8333, 0.5, 0.2588], ["H", 0.0, 0.8333, 0.2588], ["H", 0.0, 0.3333, 0.2588], ["O", 0.1742, 0.8046, 0.8526], ["Ti", 0.0406, 0.8921, 0.9316], ["O", 0.3035, 0.6314, 0.864], ["O", 0.673, 0.2102, 0.6834], ["Ti", 0.156, 0.6771, 0.9365], ["O", 0.6669, 0.3462, 0.9667], ["O", 0.1426, 0.3233, 0.965], ["Si", 0.1096, 0.8495, 0.8239], ["O", 0.6962, 0.8428, 0.6381], ["O", 0.1505, 0.7956, 0.6392], ["O", 0.5297, 0.1461, 0.8221], ["O", 0.9653, 0.1441, 0.6803], ["Si", 0.4114, 0.0034, 0.8036], ["O", 0.6462, 0.959, 0.921], ["Ti", 0.6683, 0.9959, 0.8312], ["N", 0.3812, 0.0434, 0.691], ["O", 0.3752, 0.5671, 0.8168], ["Si", 0.3801, 0.7079, 0.8015], ["O", 0.1343, 0.0376, 0.9063], ["O", 0.1638, 0.3124, 0.6391], ["O", 0.0329, 0.2405, 0.888], ["O", 0.0124, 0.9877, 0.9637], ["Si", 0.2698, 0.4879, 0.8449], ["Ti", 0.1045, 0.3353, 0.9257], ["O", 0.5957, 0.6279, 0.747], ["N", 0.6407, 0.326, 0.8687], ["O", 0.8527, 0.82, 0.9164], ["Si", 0.5284, 0.0686, 0.6712], ["O", 0.6803, 0.3795, 0.6396], ["O", 0.1966, 0.1569, 0.6844], ["O", 0.0304, 0.7238, 0.7986], ["Si", 0.6555, 0.3446, 0.9314], ["O", 0.9925, 0.1023, 0.7334], ["O", 0.695, 0.8689, 0.8512], ["O", 0.2561, 0.7176, 0.6864], ["N", 0.9928, 0.5818, 0.6833], ["Ti", 0.0691, 0.5232, 0.7199], ["O", 0.7956, 0.6405, 0.862], ["O", 0.1701, 0.7614, 0.7439], ["N", 0.4596, 0.8534, 0.7257], ["O", 0.016, 0.4971, 0.6369], ["Si", 0.6767, 0.0908, 0.942], ["O", 0.098, 0.3874, 0.8376], ["O", 0.7115, 0.5575, 0.6852], ["O", 0.4759, 0.3244, 0.6808], ["O", 0.824, 0.168, 0.8453], ["O", 0.6423, 0.7906, 0.9637], ["Si", 0.965, 0.3007, 0.8609], ["Si", 0.3437, 0.1638, 0.6743], ["O", 0.7444, 0.509, 0.9186], ["Si", 0.8795, 0.1429, 0.7174], ["N", 0.8194, 0.1778, 0.6406], ["Si", 0.4323, 0.7864, 0.6907], ["Ti", 0.8019, 0.7794, 0.8409], ["O", 0.7502, 0.9892, 0.7015], ["O", 0.5225, 0.5085, 0.6385], ["O", 0.02, 0.5315, 0.9639], ["Ti", 0.8586, 0.3442, 0.6706], ["Ti", 0.3372, 0.8159, 0.8672], ["O", 0.5317, 0.0199, 0.9637], ["Si", 0.5991, 0.4487, 0.6609], ["Si", 0.1472, 0.6538, 0.6564], ["N", 0.944, 0.3295, 0.7062], ["Ti", 0.4359, 0.643, 0.7344], ["O", 0.9976, 0.9002, 0.8347], ["Si", 0.0055, 0.9559, 0.7321], ["Si", 0.512, 0.1644, 0.8581], ["O", 0.3169, 0.1555, 0.6382], ["Ti", 0.4934, 0.7804, 0.9318], ["Ti", 0.7796, 0.0052, 0.6619], ["O", 0.1752, 0.0033, 0.7386], ["O", 0.8565, 0.6899, 0.6384], ["O", 0.9567, 0.8535, 0.7019], ["O", 0.1529, 0.5082, 0.9187], ["O", 0.4921, 0.7527, 0.7735], ["O", 0.0549, 0.7308, 0.915], ["O", 0.8215, 0.157, 0.9632], ["O", 0.0026, 0.0232, 0.6381], ["O", 0.1635, 0.8346, 0.9632], ["Ti", 0.3136, 0.949, 0.733], ["O", 0.4823, 0.4701, 0.9635], ["O", 0.8866, 0.8553, 0.7575], ["Ti", 0.2392, 0.2064, 0.8825], ["O", 0.2788, 0.3234, 0.9193], ["O", 0.3399, 0.691, 0.9632], ["O", 0.32, 0.1822, 0.9662], ["O", 0.7029, 0.2281, 0.922], ["O", 0.8217, 0.6743, 0.9658], ["O", 0.2392, 0.5276, 0.7331], ["Ti", 0.5933, 0.9776, 0.756], ["Ti", 0.7098, 0.6779, 0.9345], ["N", 0.4476, 0.0229, 0.767], ["O", 0.5022, 0.0124, 0.8698], ["O", 0.3522, 0.1478, 0.8662], ["O", 0.5389, 0.9191, 0.669], ["O", 0.7052, 0.964, 0.7931], ["O", 0.4719, 0.66, 0.6944], ["O", 0.5422, 0.6601, 0.9156], ["O", 0.9806, 0.5157, 0.7559], ["O", 0.4886, 0.2883, 0.9229], ["O", 0.2901, 0.6527, 0.6382], ["Si", 0.3873, 0.319, 0.9443], ["O", 0.7598, 0.1305, 0.7436], ["Ti", 0.7979, 0.4804, 0.8779], ["Ti", 0.8972, 0.6934, 0.6779], ["Ti", 0.7053, 0.7692, 0.7729], ["O", 0.306, 0.373, 0.8607], ["O", 0.9349, 0.422, 0.8751], ["O", 0.2514, 0.982, 0.8087], ["O", 0.3414, 0.7912, 0.9109], ["Si", 0.0935, 0.6629, 0.7731], ["N", 0.4342, 0.8653, 0.8214], ["Si", 0.095, 0.1675, 0.6595], ["O", 0.5045, 0.0722, 0.636], ["O", 0.2167, 0.6468, 0.7906], ["O", 0.7177, 0.6928, 0.8065]]}, "structure_after_r2scan": {"lattice_angstrom": [[9.228, 5.328, 0.0], [-9.228, 5.328, 0.0], [0.0, 0.0, 45.493]], "sites_fractional": [["Si", 0.002, 0.4966, 0.5999], ["Si", 0.1632, 0.8257, 0.6028], ["Si", 0.0041, 0.0014, 0.601], ["Si", 0.1634, 0.327, 0.6033], ["Si", 0.3271, 0.6641, 0.6033], ["Si", 0.3319, 0.1637, 0.6026], ["Si", 0.5029, 0.5011, 0.603], ["Si", 0.6729, 0.8393, 0.6034], ["Si", 0.4999, 0.0083, 0.6019], ["Si", 0.6683, 0.339, 0.603], ["Si", 0.838, 0.6715, 0.6028], ["Si", 0.8337, 0.1698, 0.6024], ["C", 0.1656, 0.6648, 0.587], ["C", 0.3288, 0.9961, 0.5888], ["C", 0.1696, 0.1675, 0.5878], ["C", 0.3331, 0.4985, 0.5907], ["C", 0.5, 0.8353, 0.5912], ["C", 0.4997, 0.3327, 0.5892], ["C", 0.6684, 0.6694, 0.5895], ["C", 0.8364, 0.0032, 0.5884], ["C", 0.6681, 0.1719, 0.5883], ["C", 0.8352, 0.502, 0.5889], ["C", 0.0023, 0.8343, 0.5884], ["C", 0.0015, 0.3314, 0.5878], ["Si", 0.1666, 0.6666, 0.5465], ["Si", 0.3316, 0.9988, 0.5472], ["Si", 0.1674, 0.1671, 0.5469], ["Si", 0.3329, 0.4992, 0.5479], ["Si", 0.4999, 0.8336, 0.548], ["Si", 0.4999, 0.3328, 0.5474], ["Si", 0.6672, 0.6675, 0.5476], ["Si", 0.8339, 0.0008, 0.5471], ["Si", 0.6672, 0.1682, 0.5471], ["Si", 0.8334, 0.5002, 0.5471], ["Si", 0.0006, 0.8334, 0.547], ["Si", 0.0003, 0.3324, 0.5467], ["C", 0.1667, 0.5, 0.5333], ["C", 0.3333, 0.8333, 0.5333], ["C", 0.1667, 1.0, 0.5333], ["C", 0.3333, 0.3333, 0.5333], ["C", 0.5, 0.6667, 0.5333], ["C", 0.5, 0.1667, 0.5333], ["C", 0.6667, 0.5, 0.5333], ["C", 0.8333, 0.8333, 0.5333], ["C", 0.6667, 1.0, 0.5333], ["C", 0.8333, 0.3333, 0.5333], ["C", 0.0, 0.6667, 0.5333], ["C", 0.0, 0.1667, 0.5333], ["Si", 0.1667, 0.5, 0.4917], ["Si", 0.3333, 0.8333, 0.4917], ["Si", 0.1667, 1.0, 0.4917], ["Si", 0.3333, 0.3333, 0.4917], ["Si", 0.5, 0.6667, 0.4917], ["Si", 0.5, 0.1667, 0.4917], ["Si", 0.6667, 0.5, 0.4917], ["Si", 0.8333, 0.8333, 0.4917], ["Si", 0.6667, 1.0, 0.4917], ["Si", 0.8333, 0.3333, 0.4917], ["Si", 0.0, 0.6667, 0.4917], ["Si", 0.0, 0.1667, 0.4917], ["C", 0.1667, 0.6667, 0.4778], ["C", 0.3333, 0.0, 0.4778], ["C", 0.1667, 0.1667, 0.4778], ["C", 0.3333, 0.5, 0.4778], ["C", 0.5, 0.8333, 0.4778], ["C", 0.5, 0.3333, 0.4778], ["C", 0.6667, 0.6667, 0.4778], ["C", 0.8333, 0.0, 0.4778], ["C", 0.6667, 0.1667, 0.4778], ["C", 0.8333, 0.5, 0.4778], ["C", 0.0, 0.8333, 0.4778], ["C", 0.0, 0.3333, 0.4778], ["Si", 0.1667, 0.6667, 0.4363], ["Si", 0.3333, 0.0, 0.4363], ["Si", 0.1667, 0.1667, 0.4363], ["Si", 0.3333, 0.5, 0.4363], ["Si", 0.5, 0.8333, 0.4363], ["Si", 0.5, 0.3333, 0.4363], ["Si", 0.6667, 0.6667, 0.4363], ["Si", 0.8333, 0.0, 0.4363], ["Si", 0.6667, 0.1667, 0.4363], ["Si", 0.8333, 0.5, 0.4363], ["Si", 0.0, 0.8333, 0.4363], ["Si", 0.0, 0.3333, 0.4363], ["C", 1.0, 0.5, 0.4226], ["C", 0.1667, 0.8333, 0.4226], ["C", 0.0, 0.0, 0.4226], ["C", 0.1667, 0.3333, 0.4226], ["C", 0.3333, 0.6667, 0.4226], ["C", 0.3333, 0.1667, 0.4226], ["C", 0.5, 0.5, 0.4226], ["C", 0.6667, 0.8333, 0.4226], ["C", 0.5, 1.0, 0.4226], ["C", 0.6667, 0.3333, 0.4226], ["C", 0.8333, 0.6667, 0.4226], ["C", 0.8333, 0.1667, 0.4226], ["Si", 1.0, 0.5, 0.381], ["Si", 0.1667, 0.8333, 0.381], ["Si", 0.0, 0.0, 0.381], ["Si", 0.1667, 0.3333, 0.381], ["Si", 0.3333, 0.6667, 0.381], ["Si", 0.3333, 0.1667, 0.381], ["Si", 0.5, 0.5, 0.381], ["Si", 0.6667, 0.8333, 0.381], ["Si", 0.5, 1.0, 0.381], ["Si", 0.6667, 0.3333, 0.381], ["Si", 0.8333, 0.6667, 0.381], ["Si", 0.8333, 0.1667, 0.381], ["C", 0.1667, 0.6667, 0.3671], ["C", 0.3333, 0.0, 0.3671], ["C", 0.1667, 0.1667, 0.3671], ["C", 0.3333, 0.5, 0.3671], ["C", 0.5, 0.8333, 0.3671], ["C", 0.5, 0.3333, 0.3671], ["C", 0.6667, 0.6667, 0.3671], ["C", 0.8333, 0.0, 0.3671], ["C", 0.6667, 0.1667, 0.3671], ["C", 0.8333, 0.5, 0.3671], ["C", 0.0, 0.8333, 0.3671], ["C", 0.0, 0.3333, 0.3671], ["H", 0.1667, 0.6667, 0.3436], ["H", 0.3333, 0.0, 0.3436], ["H", 0.1667, 0.1667, 0.3436], ["H", 0.3333, 0.5, 0.3436], ["H", 0.5, 0.8333, 0.3436], ["H", 0.5, 0.3333, 0.3436], ["H", 0.6667, 0.6667, 0.3436], ["H", 0.8333, 0.0, 0.3436], ["H", 0.6667, 0.1667, 0.3436], ["H", 0.8333, 0.5, 0.3436], ["H", 0.0, 0.8333, 0.3436], ["H", 0.0, 0.3333, 0.3436], ["Si", 0.0022, 0.5051, 0.999], ["Si", 0.1655, 0.8334, 0.9993], ["Si", 0.001, 0.9965, 0.9989], ["Si", 0.1593, 0.3304, 0.0004], ["Si", 0.3333, 0.6699, 0.9992], ["Si", 0.3289, 0.1676, 0.0018], ["Si", 0.4948, 0.4946, 0.0007], ["Si", 0.6629, 0.8247, 0.9992], ["Si", 0.5037, 0.0025, 0.9999], ["Si", 0.6644, 0.3348, 0.0013], ["Si", 0.8311, 0.6655, 0.0008], ["Si", 0.8313, 0.1654, 0.9995], ["C", 0.1682, 0.6691, 0.0138], ["C", 0.334, 0.0008, 0.0125], ["C", 0.1621, 0.1652, 0.0145], ["C", 0.3302, 0.4998, 0.0128], ["C", 0.5009, 0.8341, 0.0133], ["C", 0.4974, 0.332, 0.015], ["C", 0.6624, 0.6613, 0.0141], ["C", 0.8316, 0.9967, 0.0119], ["C", 0.667, 0.1683, 0.0139], ["C", 0.8332, 0.4999, 0.0136], ["C", 0.9993, 0.8315, 0.014], ["C", 0.9954, 0.3335, 0.0133], ["Si", 0.1669, 0.6671, 0.0551], ["Si", 0.3334, 0.9997, 0.055], ["Si", 0.1652, 0.1661, 0.0555], ["Si", 0.3327, 0.5002, 0.055], ["Si", 0.5002, 0.8334, 0.055], ["Si", 0.4996, 0.3333, 0.0559], ["Si", 0.6656, 0.6655, 0.0555], ["Si", 0.8331, 0.9992, 0.0545], ["Si", 0.6669, 0.1669, 0.0554], ["Si", 0.8338, 0.5, 0.0552], ["Si", 0.0001, 0.833, 0.0552], ["Si", 0.9987, 0.3333, 0.055], ["C", 0.1667, 0.5, 0.0691], ["C", 0.3333, 0.8333, 0.0691], ["C", 0.1667, 1.0, 0.0691], ["C", 0.3333, 0.3333, 0.0691], ["C", 0.5, 0.6667, 0.0691], ["C", 0.5, 0.1667, 0.0691], ["C", 0.6667, 0.5, 0.0691], ["C", 0.8333, 0.8333, 0.0691], ["C", 0.6667, 1.0, 0.0691], ["C", 0.8333, 0.3333, 0.0691], ["C", 0.0, 0.6667, 0.0691], ["C", 0.0, 0.1667, 0.0691], ["Si", 0.1667, 0.5, 0.1107], ["Si", 0.3333, 0.8333, 0.1107], ["Si", 0.1667, 1.0, 0.1107], ["Si", 0.3333, 0.3333, 0.1107], ["Si", 0.5, 0.6667, 0.1107], ["Si", 0.5, 0.1667, 0.1107], ["Si", 0.6667, 0.5, 0.1107], ["Si", 0.8333, 0.8333, 0.1107], ["Si", 0.6667, 1.0, 0.1107], ["Si", 0.8333, 0.3333, 0.1107], ["Si", 0.0, 0.6667, 0.1107], ["Si", 0.0, 0.1667, 0.1107], ["C", 0.1667, 0.6667, 0.1246], ["C", 0.3333, 0.0, 0.1246], ["C", 0.1667, 0.1667, 0.1246], ["C", 0.3333, 0.5, 0.1246], ["C", 0.5, 0.8333, 0.1246], ["C", 0.5, 0.3333, 0.1246], ["C", 0.6667, 0.6667, 0.1246], ["C", 0.8333, 0.0, 0.1246], ["C", 0.6667, 0.1667, 0.1246], ["C", 0.8333, 0.5, 0.1246], ["C", 0.0, 0.8333, 0.1246], ["C", 0.0, 0.3333, 0.1246], ["Si", 0.1667, 0.6667, 0.1661], ["Si", 0.3333, 0.0, 0.1661], ["Si", 0.1667, 0.1667, 0.1661], ["Si", 0.3333, 0.5, 0.1661], ["Si", 0.5, 0.8333, 0.1661], ["Si", 0.5, 0.3333, 0.1661], ["Si", 0.6667, 0.6667, 0.1661], ["Si", 0.8333, 0.0, 0.1661], ["Si", 0.6667, 0.1667, 0.1661], ["Si", 0.8333, 0.5, 0.1661], ["Si", 0.0, 0.8333, 0.1661], ["Si", 0.0, 0.3333, 0.1661], ["C", 1.0, 0.5, 0.1798], ["C", 0.1667, 0.8333, 0.1798], ["C", 0.0, 0.0, 0.1798], ["C", 0.1667, 0.3333, 0.1798], ["C", 0.3333, 0.6667, 0.1798], ["C", 0.3333, 0.1667, 0.1798], ["C", 0.5, 0.5, 0.1798], ["C", 0.6667, 0.8333, 0.1798], ["C", 0.5, 1.0, 0.1798], ["C", 0.6667, 0.3333, 0.1798], ["C", 0.8333, 0.6667, 0.1798], ["C", 0.8333, 0.1667, 0.1798], ["Si", 1.0, 0.5, 0.2214], ["Si", 0.1667, 0.8333, 0.2214], ["Si", 0.0, 0.0, 0.2214], ["Si", 0.1667, 0.3333, 0.2214], ["Si", 0.3333, 0.6667, 0.2214], ["Si", 0.3333, 0.1667, 0.2214], ["Si", 0.5, 0.5, 0.2214], ["Si", 0.6667, 0.8333, 0.2214], ["Si", 0.5, 1.0, 0.2214], ["Si", 0.6667, 0.3333, 0.2214], ["Si", 0.8333, 0.6667, 0.2214], ["Si", 0.8333, 0.1667, 0.2214], ["C", 0.1667, 0.6667, 0.2352], ["C", 0.3333, 0.0, 0.2352], ["C", 0.1667, 0.1667, 0.2352], ["C", 0.3333, 0.5, 0.2352], ["C", 0.5, 0.8333, 0.2352], ["C", 0.5, 0.3333, 0.2352], ["C", 0.6667, 0.6667, 0.2352], ["C", 0.8333, 0.0, 0.2352], ["C", 0.6667, 0.1667, 0.2352], ["C", 0.8333, 0.5, 0.2352], ["C", 0.0, 0.8333, 0.2352], ["C", 0.0, 0.3333, 0.2352], ["H", 0.1667, 0.6667, 0.2588], ["H", 0.3333, 0.0, 0.2588], ["H", 0.1667, 0.1667, 0.2588], ["H", 0.3333, 0.5, 0.2588], ["H", 0.5, 0.8333, 0.2588], ["H", 0.5, 0.3333, 0.2588], ["H", 0.6667, 0.6667, 0.2588], ["H", 0.8333, 0.0, 0.2588], ["H", 0.6667, 0.1667, 0.2588], ["H", 0.8333, 0.5, 0.2588], ["H", 0.0, 0.8333, 0.2588], ["H", 0.0, 0.3333, 0.2588], ["O", 0.1852, 0.7736, 0.8517], ["Ti", 0.0513, 0.8929, 0.932], ["O", 0.3179, 0.6031, 0.8656], ["O", 0.6707, 0.1708, 0.6821], ["Ti", 0.1585, 0.6715, 0.9365], ["O", 0.6512, 0.3386, 0.9657], ["O", 0.1437, 0.3222, 0.965], ["Si", 0.1166, 0.8161, 0.8234], ["O", 0.7021, 0.8669, 0.639], ["O", 0.1485, 0.79, 0.639], ["O", 0.5389, 0.1094, 0.8198], ["O", 0.9357, 0.0914, 0.6797], ["Si", 0.4162, 0.9692, 0.8007], ["O", 0.6492, 0.956, 0.9211], ["Ti", 0.6699, 0.9795, 0.8271], ["N", 0.3686, 0.0314, 0.6907], ["O", 0.3692, 0.5268, 0.8181], ["Si", 0.3753, 0.6646, 0.8008], ["O", 0.16, 0.0445, 0.9074], ["O", 0.1433, 0.2953, 0.6393], ["O", 0.9831, 0.2336, 0.8932], ["O", 0.0148, 0.9862, 0.9634], ["Si", 0.2741, 0.453, 0.8474], ["Ti", 0.0972, 0.3304, 0.9253], ["O", 0.6145, 0.6297, 0.7399], ["N", 0.6319, 0.2978, 0.8672], ["O", 0.8635, 0.8202, 0.916], ["Si", 0.5092, 0.0485, 0.6711], ["O", 0.6768, 0.3695, 0.6402], ["O", 0.1912, 0.157, 0.6839], ["O", 0.0292, 0.6845, 0.7997], ["Si", 0.6416, 0.3353, 0.9304], ["O", 0.0039, 0.1002, 0.7324], ["O", 0.7106, 0.8574, 0.8444], ["O", 0.24, 0.6918, 0.6871], ["N", 0.9823, 0.5696, 0.6821], ["Ti", 0.074, 0.5109, 0.7177], ["O", 0.7672, 0.6132, 0.86], ["O", 0.1741, 0.7456, 0.7464], ["N", 0.451, 0.8247, 0.726], ["O", 0.015, 0.4909, 0.6363], ["Si", 0.6741, 0.0867, 0.942], ["O", 0.1015, 0.3555, 0.8416], ["O", 0.707, 0.5522, 0.685], ["O", 0.4762, 0.3145, 0.6819], ["O", 0.8206, 0.1544, 0.8423], ["O", 0.6442, 0.7891, 0.9635], ["Si", 0.9518, 0.2867, 0.8608], ["Si", 0.3368, 0.1582, 0.6747], ["O", 0.7346, 0.4963, 0.9168], ["Si", 0.8886, 0.1439, 0.7189], ["N", 0.829, 0.1819, 0.6399], ["Si", 0.4172, 0.7609, 0.6911], ["Ti", 0.8049, 0.7549, 0.836], ["O", 0.7327, 0.9909, 0.7099], ["O", 0.5198, 0.5005, 0.6388], ["O", 0.0207, 0.5304, 0.9637], ["Ti", 0.8575, 0.3401, 0.6684], ["Ti", 0.3496, 0.787, 0.8657], ["O", 0.5294, 0.0132, 0.9636], ["Si", 0.5944, 0.4398, 0.6614], ["Si", 0.141, 0.6455, 0.6556], ["N", 0.9521, 0.3163, 0.7011], ["Ti", 0.4364, 0.6235, 0.733], ["O", 0.0035, 0.8654, 0.8339], ["Si", 0.0115, 0.9497, 0.7319], ["Si", 0.525, 0.1292, 0.8558], ["O", 0.3254, 0.1575, 0.6384], ["Ti", 0.497, 0.7772, 0.932], ["Ti", 0.7461, 0.0139, 0.665], ["O", 0.1783, 0.9894, 0.7387], ["O", 0.8534, 0.6851, 0.6383], ["O", 0.9609, 0.8472, 0.7019], ["O", 0.1424, 0.5042, 0.9171], ["O", 0.4834, 0.6955, 0.7737], ["O", 0.0604, 0.7321, 0.9152], ["O", 0.8191, 0.1596, 0.9628], ["O", 0.0222, 0.0098, 0.6367], ["O", 0.1658, 0.8348, 0.963], ["Ti", 0.3138, 0.9301, 0.7341], ["O", 0.4799, 0.4711, 0.9635], ["O", 0.8913, 0.8521, 0.7569], ["Ti", 0.3052, 0.1995, 0.8872], ["O", 0.2738, 0.3268, 0.9193], ["O", 0.3384, 0.688, 0.9629], ["O", 0.3211, 0.1835, 0.966], ["O", 0.6843, 0.2157, 0.9213], ["O", 0.8217, 0.6688, 0.9652], ["O", 0.2362, 0.5072, 0.7306], ["Ti", 0.6248, 0.992, 0.7496], ["Ti", 0.7169, 0.6799, 0.9339], ["N", 0.4595, 0.0091, 0.7644], ["O", 0.5289, 0.9816, 0.866], ["O", 0.3623, 0.0965, 0.8657], ["O", 0.5186, 0.8978, 0.67], ["O", 0.693, 0.9438, 0.7857], ["O", 0.4609, 0.6377, 0.6919], ["O", 0.548, 0.659, 0.9152], ["O", 0.9833, 0.494, 0.7531], ["O", 0.4716, 0.2838, 0.921], ["O", 0.2885, 0.6508, 0.6382], ["Si", 0.376, 0.3224, 0.9452], ["O", 0.7939, 0.1625, 0.7469], ["Ti", 0.7834, 0.4621, 0.8756], ["Ti", 0.8925, 0.6868, 0.6778], ["Ti", 0.7039, 0.7516, 0.7697], ["O", 0.3152, 0.3385, 0.8625], ["O", 0.9287, 0.4237, 0.8674], ["O", 0.2551, 0.9445, 0.8062], ["O", 0.3461, 0.7818, 0.9098], ["Si", 0.0942, 0.631, 0.7732], ["N", 0.4341, 0.8294, 0.8186], ["Si", 0.0781, 0.1465, 0.6591], ["O", 0.5026, 0.0572, 0.6358], ["O", 0.2113, 0.6024, 0.7898], ["O", 0.7224, 0.6666, 0.8019]]}, "definitions": "The barrier for holes is the channel's valence edge less the insulator's, and that for electrons is the insulator's conduction edge less the channel's. By our own rule, the glass's valence edge passes over one filled level for every 20 anions, which in oxides usually puts it 0.2 to 0.7 eV under the highest, and with nitrogen can put it further. Its conduction edge passes over up to as many empty levels that are spread over fewer than ten atoms.", "run_times": ["r²SCAN and HSE06 on the channel's crystal (8 atoms): 8 s on 16 vCPUs (Intel Xeon).", "melt, quench and vibrations of the glass with PET-MAD, 6 runs (110 atoms): 1,489 to 2,947 s each on 4 vCPUs (AMD EPYC).", "r²SCAN relaxation of the glass in the DFT code, 6 runs (110 atoms): 223 to 643 s each on 16 vCPUs (Intel Xeon).", "levels of the glass in the DFT code, once with HSE06 and twice with dielectric-dependent PBE0, 6 runs (110 atoms): 568 to 1,059 s each on 16 vCPUs (Intel Xeon).", "melt and quench of the insulator on the channel with PET-MAD, 10 runs (284 atoms): 925 to 2,142 s each on 16 vCPUs (AMD EPYC, Intel Xeon).", "r²SCAN relaxation of the stack in the DFT code, 10 runs (380 atoms): 222 to 560 s each on 16 vCPUs (Intel Xeon)."]}